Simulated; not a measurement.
{"formula": "Co2N", "space_group": "P-31m", "property": "band gap", "method": {"name": "HSE06, without phonons or spin–orbit coupling", "program": "dft", "known_error": "In our tests HSE06 left no gap in two magnets that are measured to have one of about 1 eV or more."}, "notes": ["The calculation keeps the crystal's symmetry, so it could miss a gap that needs orbitals or charges to order, or atoms to pair.", "The remaining notes are on the crystal's structure and ground state.", "r²SCAN can give a metal moments that are too large, or that the real one lacks, and can choose the wrong order.", "r²SCAN puts the magnetic metals Cr, Fe and Co too low in energy beside many of their compounds, so this crystal's energy above the hull may be too high."], "caution": "Some of these results are doubtful; see the notes after them.", "values": {"band_gap_eV": 0.0}, "structure": {"cell": {"a": 4.651, "c": 4.342}, "sites": [["Co", "6k", 0.3332, 0, 0.2448], ["N", "1a", 0, 0, 0], ["N", "2d", "1/3", "2/3", 0.5]], "relaxed_in": "r²SCAN", "starting_structure": "a calculated one from the Open Quantum Materials Database"}, "ground_state": {"method": "r²SCAN", "program": "dft", "energy_above_hull_meV_per_atom": 208, "band_gap_eV": 0.0, "magnetic_order": "antiferromagnetic"}, "notes_on_the_results": {"notes": ["The moments change markedly in HSE06: one on Co is 1.98 μB, against 0.98 μB in r²SCAN.", "In a metal a hybrid usually overstates the moments of d electrons, so the larger moment needn't be the right one.", "The remaining notes are on the crystal's structure and ground state.", "Another structure of this formula, a measured one (COD 1528414) in space group Pnnm, lies 11 meV per atom below the crystal."]}, "run_times": {"this_property": ["HSE06 single point with band energies, 2 runs (18 atoms, 108 k-points, bands at 8 k-points, spin-polarised): 1.9 min each on 16 vCPUs (AMD EPYC).", "PBEsol+U single point, 4 runs (18 atoms, 32 k-points, spin-polarised): 7 to 8 s each on 4 vCPUs (AMD EPYC), summing to 29 s.", "PBEsol+U search for the lowest filling of the orbitals (18 atoms, 32 k-points, spin-polarised, light settings): 1.9 min on 4 vCPUs (AMD EPYC).", "Together these used 69 vCPU-minutes."]}}